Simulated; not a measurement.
{"formula": "CaPdIn", "space_group": "Pnma", "property": "surface energy and work function", "of": {"face": "(1 0 0)", "termination": "Ca, with In at 0.84 Å beneath it as cut"}, "method": {"name": "r²SCAN on a slab", "program": "dft", "known_error": "In our r²SCAN tests, work functions were 0.2 eV too low on average and up to 0.7 (37 faces of 16 crystals), and five elements' mean surface energies within 21% of measurement; compounds' are untested."}, "notes": ["The surface stress is rough: in our test on one face of a metal, it went from 0.8 to 1.9 N/m with the mesh and the thickness.", "The slab is bare and stoichiometric. A learned potential (PET-OMat) chose its cut and starting positions, from which r²SCAN relaxed it. A reconstruction may have been missed, and no other thickness was tried."], "structure": {"cell": {"a": 7.318, "b": 4.395, "c": 8.444}, "sites": [["Ca", "4c", 0.0323, 0.25, 0.1786], ["Pd", "4c", 0.2697, 0.25, 0.8736], ["In", "4c", 0.1469, 0.25, 0.5623]], "relaxed_in": "r²SCAN", "starting_structure": "a calculated one from the Materials Project", "slab": {"atoms": 24, "thickness_A": 14.6, "surface_cell": {"a": 4.39, "b": 8.44, "gamma": 90.0}}}, "values": {"surface_energy_J_per_m2": 0.98, "work_function_eV": 2.7, "tensile_surface_stress_averaged_over_directions_N_per_m": 0.9, "outer_atoms_move_out_from_slab_middle_A": {"Ca": -0.2}}, "ground_state": {"method": "r²SCAN", "program": "dft", "energy_above_hull_meV_per_atom": 0, "magnetic_order": "none"}, "notes_on_the_results": {"notes": ["The cut breaks 16.2 Ca–In (3.37 to 3.48 Å), 10.8 Ca–Pd (3.15 Å), 5.4 Ca–Ca (3.76 Å), 5.4 In–In (3.25 Å) and 5.4 Pd–In (2.81 Å) bonds per nm², for the two new faces together."]}, "run_times": {"this_property": ["The learned potential PET-OMat, first guess at the structure, which DFT may not use (12 atoms): 7 s on 4 vCPUs (AMD EPYC).", "The learned potential PET-OMat, screening and relaxations of candidate slabs, 3 runs (at most 112 atoms): from 36 s (1 face) to 2.5 min (13 faces) on 16 vCPUs, summing to 3.8 min.", "r²SCAN relaxation in a fixed cell, 4 runs (24 atoms, cell with vacuum, 4 steps): from 25 s to 43 s (both of those: 45 k-points) on 16 vCPUs (AMD EPYC), summing to 2.3 min.", "r²SCAN single point, 7 runs: from 20 s (12 atoms, 819 k-points) to 71 s (24 atoms, 104 k-points, cell with vacuum) on 16 vCPUs (AMD EPYC), summing to 4.3 min.", "Together these used 2.8 vCPU-hours.", "These runs were for 4 cuts of its faces together."]}}